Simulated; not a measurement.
{"formula": "Tl3ScF6", "space_group": "Fm-3m", "property": "Seebeck coefficient against doping and temperature", "of": {"carriers": "holes"}, "method": {"name": "Boltzmann equation at a constant relaxation time, on r²SCAN's bands with spin–orbit coupling", "program": "The DFT code and BoltzTraP2 26.3.1", "known_error": "In our only tests with gaps over 1 eV in r²SCAN, on three oxides and TiCoSb, whose gaps reach 2.2 eV, it fell short of all 14 measured coefficients, typically by a third."}, "notes": ["BoltzTraP2 interpolated the bands from 60 k-points that symmetry leaves distinct, and misses further points near the edges by about 1 meV.", "Each mass is that of one parabolic band with as many holes and the same conductivity or Seebeck coefficient.", "While one sign of carrier conducts, the coefficient depends on how the relaxation time changes with energy, and not on its length. The second set of values has scattering in proportion to the density of states, which in doped crystals missed measurements by more, nearly always falling short, and sometimes had the wrong sign.", "The highest power factor is sought among the dopings of 10¹⁷ to 10²¹ per cm³ that give the coefficient the carriers' own sign, and leave the Fermi level within 0.5 eV of the gap.", "Doping only moves the Fermi level in the static crystal's bands, which is crude at 10²¹ per cm³. Phonon drag and polarons are left out, and whether the crystal can be so doped or so heated isn't calculated.", "The remaining notes are on the crystal's structure and ground state.", "The gap of a halide in r²SCAN is typically 25 to 35% too narrow, by our tests.", "With spin–orbit coupling a gap in r²SCAN is usually too narrow, so it needn't be nearer the real one than the gap without."], "caution": "The crystal's structure or ground state is in some doubt; see the notes after the results.", "values": {"net_doping_per_cm3": [1e+18, 1e+19, 1e+20, 1e+21], "seebeck_coefficient_microvolt_per_K": {"300 K": [658, 460, 267, 105], "600 K": [743, 544, 347, 157], "900 K": [774, 576, 378, 180]}, "seebeck_coefficient_with_scattering_by_density_of_states_microvolt_per_K": {"300 K": [590, 393, 201, 49], "600 K": [691, 493, 297, 123], "900 K": [749, 550, 353, 168]}, "conductivity_over_relaxation_time_1e18_per_ohm_m_s": {"300 K": [0.019, 0.19, 1.8, 15], "600 K": [0.014, 0.14, 1.4, 12], "900 K": [0.011, 0.11, 1.1, 10]}, "fermi_level_below_the_valence_band_top_eV": {"300 K": [-0.13, -0.07, -0.01, 0.08], "600 K": [-0.33, -0.21, -0.09, 0.05], "900 K": [-0.55, -0.37, -0.19, 0.01]}, "conductivity_mass_in_electron_masses": {"300 K": [1.5, 1.5, 1.5, 1.9], "600 K": [2.0, 2.0, 2.0, 2.3], "900 K": [2.5, 2.5, 2.5, 2.8]}, "seebeck_mass_in_electron_masses": {"300 K": [3.6, 3.6, 3.6, 3.8], "600 K": [3.5, 3.4, 3.4, 3.3], "900 K": [2.9, 2.9, 2.9, 2.7]}, "highest_power_factor_over_relaxation_time_1e10_W_per_m_K2_s": {"300 K": 18, "600 K": 31, "900 K": 33}, "doping_at_that_power_factor_per_cm3": {"300 K": 5e+20, "600 K": 8e+20, "900 K": 9e+20}, "seebeck_coefficient_at_that_power_factor_microvolt_per_K": {"300 K": 147, "600 K": 178, "900 K": 193}, "gap_of_these_bands_eV": 3.03}, "structure": {"cell": {"a": 9.208}, "sites": [["Tl", "4a", 0, 0, 0], ["Tl", "8c", 0.25, 0.25, 0.25], ["Sc", "4b", 0.5, 0.5, 0.5], ["F", "24e", 0.282, 0, 0]], "relaxed_in": "r²SCAN", "starting_structure": "a calculated one from the Materials Cloud three-dimensional crystals database, as copied in the data set Massive Atomic Diversity"}, "ground_state": {"method": "r²SCAN", "program": "dft", "energy_above_hull_meV_per_atom": 51, "magnetic_order": "none"}, "notes_on_the_results": {"notes": ["The bands have a gap of 3.03 eV, against a gap of 3.32 eV without spin–orbit coupling.", "Within 0.3 eV of their top, the valence bands have maxima at L (4 valleys). Valleys with a barrier of under 15 meV between them count as one.", "The remaining notes are on the crystal's structure and ground state.", "The crystal lies 51 meV per atom above another structure of this formula, one from our own calculations in space group C2/c."]}, "run_times": {"this_property": ["r²SCAN+SOC single point with band energies, 2 runs (10 atoms, 4×4×4 k-mesh): 6 s (bands at 16 k-points) and 40 s (bands at 81 k-points) on 16 vCPUs (Intel Xeon).", "r²SCAN+SOC single point with band energies (10 atoms, 4×4×4 k-mesh, bands at 3 k-points): 11 s on 4 vCPUs (Intel Xeon).", "BoltzTraP2, band interpolation and Boltzmann transport (10 atoms, 4 bands, 60 irreducible k-points): 4 s on 4 vCPUs (Intel Xeon).", "BoltzTraP2, band interpolation and search for valleys (10 atoms, 4 bands, 60 irreducible k-points): 2 s on 4 vCPUs (Intel Xeon).", "Together these used 13 vCPU-minutes."]}}